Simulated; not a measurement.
{"formula": "CuRh2O4", "space_group": "I4_1/amd", "property": "magnetic ordering temperature, exchange couplings and magnons", "method": {"name": "r²SCAN linear response, with a classical Monte Carlo", "program": "The DFT code and UppASD 6.0.2"}, "notes": ["These values belong to the calculated collinear order, which may well not be the real one, and another order would have others.", "The spins are turned slightly, with all the electrons free to relax, and the energy is mapped on E = −Σ J e·e over pairs of unit vectors, so a positive J favours parallel spins.", "The Curie–Weiss temperature is much rougher than an ordering temperature, and can have the wrong sign where couplings compete.", "A coupling's neighbours are the number of such pairs that an atom of its first site has, on average.", "The remaining notes are on the crystal's structure and ground state.", "A real form can lie above another if it is made at high pressure or temperature. DFT can also misrank two forms, as r²SCAN puts rutile above anatase, and hcp Co above bcc.", "r²SCAN binds monovalent Cu in oxides too weakly against divalent Cu and the metal, by about 0.1 eV for each Cu atom in our test against measurement. So it makes Cu₂O unstable against CuO and Cu, though the real one is stable.", "Without a U, r²SCAN can turn an insulating oxide or halide with moments into a metal.", "r²SCAN can give a metal moments that are too large, or that the real one lacks, and can choose the wrong order."], "caution": "Some of these results are doubtful; see the notes after them.", "structure": {"origin_choice": 2, "cell": {"a": 6.155, "c": 8.045}, "sites": [["Cu", "4a", 0, 0.75, 0.125], ["Rh", "8d", 0, 0, 0.5], ["O", "16h", 0, 0.0326, 0.2473]], "relaxed_in": "r²SCAN", "starting_structure": "a measured one from the Crystallography Open Database"}, "values": {"curie_temperature_K": 88, "mean_field_temperature_K": 106, "curie_weiss_temperature_K": 106, "model_keeps_the_order": true, "magnon_bandwidth_meV": 94, "spin_wave_stiffness_meV_Å2": 260, "exchange_stiffness_pJ_per_m": 1.4, "mean_spins_with_what_they_induce_μB": {"Cu": 1.0}, "chief_couplings": [{"pair": "Cu–Cu", "distance_Å": 3.68, "neighbours": 4, "J_meV": 3.46}, {"pair": "Cu–Cu", "distance_Å": 5.93, "neighbours": 8, "J_meV": 0.23}, {"pair": "Cu–Cu", "distance_Å": 6.15, "neighbours": 4, "J_meV": 0.57}, {"pair": "Cu–Cu", "distance_Å": 6.77, "neighbours": 4, "J_meV": 1.9}, {"pair": "Cu–Cu", "distance_Å": 7.17, "neighbours": 8, "J_meV": 0.28}, {"pair": "Cu–Cu", "distance_Å": 8.04, "neighbours": 2, "J_meV": -0.54}]}, "measured": ["The measured magnetic order of its Cu atoms is antiferromagnetic, helical, k = (0, 0, 0.79), at 4 K, by neutron diffraction, on a powder (Ge et al., arXiv:1706.05881, 2017).", "The measured Néel temperature of its Cu atoms is 23.5 K, by heat capacity, on a polycrystal (Ge et al., arXiv:1706.05881, 2017).", "A real order can be non-collinear, or repeat over a longer distance than any of the few arrangements that are calculated.", "Measured: Curie-Weiss temperature -70 K (tetragonally distorted spinel)."], "ground_state": {"method": "r²SCAN", "program": "dft", "energy_above_hull_meV_per_atom": 19, "magnetic_order": "ferromagnetic"}, "notes_on_the_results": {"notes": ["An oxide or a halide without a gap is often a false metal, whose couplings can be far from the real crystal's.", "In this calculation it is a metal. The moment on Rh (0.15 μB) counts as induced, and not as a spin. Induced moments are by Hirshfeld's partitioning.", "All of one atom's couplings add up to: Cu +27.3 meV. The model fades them out between 12 and 24 Å, and each sum is of the faded ones, though the chief couplings are given whole.", "In the model this order is stable against every small turn, so no spiral, canting or other order lies lower.", "Moments this small change their size as they turn, which the model leaves out, so the temperatures may be wrong by a factor of two or more.", "The magnons are from linear spin-wave theory without anisotropy. The higher magnons would be broadened by the electrons' spin flips. The model holds these small moments at a fixed size, so its magnons may be far off.", "The response is on a k-mesh of 600 points, with a smearing of 0.1 eV.", "A metal's distant couplings converge slowly. In our test on 142 metals of up to 16 atoms, by the force theorem, a k-mesh 1.5 times as fine, with the couplings faded out by 36 Å, changed the mean-field temperature by a median 1%. It changed those stiffnesses and magnon speeds that we would give as values by a median 3%, and one in ten by over 14%, and it reversed the order's stability against small turns in 9 of the metals.", "The remaining notes are on the crystal's structure and ground state.", "The crystal lies 19 meV per atom above another structure of this formula, one built by analogy with a form of NaRh₂O₄, in space group Pnma."]}, "run_times": {"this_property": ["r²SCAN single point with exchange couplings (14 atoms, 600 k-points, spin-polarised): 4.3 min on 8 vCPUs (Intel Xeon).", "UppASD, classical Heisenberg Monte Carlo temperature scan with the model's ground state and spin waves (2 spins and 760 couplings per cell, supercells of some thousands of spins): 3.9 min on 2 vCPUs (Intel Xeon).", "Together these used 42 vCPU-minutes."]}}